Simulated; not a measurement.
{"step": "Al(CH3)ClF* → Al(CH3)F* + Cl*", "face": "Al₃Ti(110)", "about": "Part of a network of reactions for the thermal atomic layer deposition of Al3Ti on itself. The slab was cut from the crystal at rev-vdW-DF2's lattice (a = 3.833, c = 8.610 Å), and is 8.1 Å thick, with its lowest 57% of atoms held and Al outermost. In rev-vdW-DF2 it had the lowest surface energy of 23 endings of 9 low-index faces that aren't polar, each in its smallest cell, at chemical potentials midway between those of the film's equilibria with its two neighbouring solids. In rev-vdW-DF2's tests of this slab with Cl, CO and an adatom, a finer k-mesh than the energies' moved an energy of adsorption by up to 0.03 eV (1.9%), a wider cell (where the site was the same) by 0.007 eV (0.5%), and more held layers by 0.07 eV (4.5%), where the percentages are of those energies' mean size.", "method": "Plane-wave PAW DFT in our DFT code. rev-vdW-DF2 made the structures and vibrations, from starts that learned potentials proposed, and r²SCAN+rVV10, optB88-vdW and RPBE are single points on those structures. optB88-vdW is close kin to rev-vdW-DF2, so their agreement shows little, and RPBE has no dispersion, so it binds large fragments too weakly. A star marks what is adsorbed. Each fragment is alone in its cell on a clean face, where a film that grows is crowded and rough. Energies are electronic, with no zero-point energy unless they say so. The slab is Al66Ti18, with its lowest 48 atoms held, in a cell of 1.40 nm² by 25 Å, with a dipole correction. Its k-mesh is 2×2 shifted for structures and 3×3 shifted for energies, which are extrapolated from a Gaussian smearing of 0.2 eV. Each energy had a search for lower electronic states. rev-vdW-DF2's also tested for a magnet, and the other methods have spin only where it found one. Wavenumbers are with the slab held still, so by the reduced mass the stretch of a bond to one of its atoms is too low, by up to about half where that atom is much the lighter. Reactants and products are each at their lowest found, and apart, from runs that aren't among those timed here. Free molecules and solids were relaxed in rev-vdW-DF2 too, in cells and meshes of their own, and each method has one cutoff for them and the slab. Atoms count as bonded within 1.22 times the sum of their covalent radii plus 0.1 Å, and hollows of different stacking aren't told apart.", "search": "The learned potential PET-MAD began 18 scans and 40 guesses with the bonds half made, and refined the lowest, which it also tried at 24 other places. Another learned potential climbed from 32 copies of the lowest tops. DFT tried 2 of the lowest paths, and a lower one may exist. Moves between sites and conformers are taken to be faster than the step. One calculator jumped between all these structures, which is the likely cause of any warning on its trajectory's energy.", "known_errors": ["Against 15 barriers of small molecules on Ru, Rh, Ir and NiAl, derived from measurements (three are those of functionals that match molecular beams, one of them RPBE), the mean absolute error was 0.41 eV (46% of the mean size) in rev-vdW-DF2, 0.50 (55%) in r²SCAN+rVV10, 0.35 (39%) in optB88-vdW and 0.16 (18%) in RPBE. On average rev-vdW-DF2 put the 7 from the gas 0.56 eV (77%) too low, the 5 splittings on the surface 0.29 eV (31%) too low and the 3 recombinations 0.28 eV (22%) too high. In rev-vdW-DF2, 29 differences between them of over 0.2 eV (0.87 on average) were 58% off, and 86% had the right sign. So rev-vdW-DF2 missed our pass mark (0.2 eV and 25%, with differences under 50% off and 85% right in sign). RPBE met it. Trends between faces are barely tested. No measured case had a halogen, a precursor or a large ligand, or was on Mo or a silicide.", "In all 26 whole reactions that were checked against tabulated enthalpies (of metal halides, carbonyls and RuO₄), all four methods put the way from the gaseous precursor to the film too far uphill, by a mean 1.6 to 1.9 eV a molecule (47% to 57% of the mean size). Their spread doesn't show this error, and how it's shared among the steps is unknown.", "A random 162 steps were searched again on PET-MAD alone, about three times as hard and from another seed. In rev-vdW-DF2 its top was over 0.1 eV lower (about 14% of a typical barrier) in 24, and that much higher in 11. Only 10 of the lower ones were converged saddles that lead to the products, and those were at most 0.5 eV lower.", "As a test of the program alone, VASP made r²SCAN+rVV10 single points on the same structures for 1099 steps of smaller fragments without spin. Its barriers differed from our DFT code's by a mean 0.004 eV (0.6% of their mean size), and by at most 0.03."], "outcome": "The top is a saddle that was converged on DFT's forces, with a negative curvature along its mode. DFT relaxations from its two sides gave the structures before and after it. Those could stop at 0.05 eV/Å, so either may be a shelf and no true minimum.", "top_above_the_reactants_eV": {"rev-vdW-DF2": 0.23, "r²SCAN+rVV10": 0.27, "optB88-vdW": 0.24, "RPBE": 0.22, "range": "0.05 eV, 21% of their mean size (0.04 eV without RPBE)"}, "top_above_the_free_molecule_eV": {"rev-vdW-DF2": -1.58, "r²SCAN+rVV10": -1.72, "optB88-vdW": -1.57, "RPBE": -0.84, "range": "0.88 eV, 62% of their mean size (0.15 eV without RPBE)", "signs": "agree"}, "reaction_energy_eV": {"rev-vdW-DF2": 0.25, "r²SCAN+rVV10": 0.26, "optB88-vdW": 0.26, "RPBE": 0.18, "range": "0.08 eV, 34% of their mean size (0.01 eV without RPBE)", "signs": "agree"}, "rates": {"about": "By transition-state theory, at kT/h over the highest in free energy of the top and the two sides, with no tunnelling, diffusion or count of equivalent paths. Where two fragments meet, a constant is per site, and is to be multiplied by both coverages. The adsorbate's atoms vibrate harmonically on a rigid slab, with imaginary modes and those under 50 cm⁻¹ raised to that, which understates the entropy of what is loosely bound.", "°C": [200, 300, 400], "forward": {"rev-vdW-DF2_zero_point_change_to_the_top_eV": -0.01, "rev-vdW-DF2_prefactor_over_the_top_at_300_°C_per_s": "4.9e+12", "log10_rate_constant_per_s": {"rev-vdW-DF2": [10.3, 10.8, 11.1], "r²SCAN+rVV10": [10.0, 10.5, 10.8], "optB88-vdW": [10.2, 10.7, 11.0], "RPBE": [10.4, 10.8, 11.1], "range": [0.4, 0.3, 0.3], "range_without_RPBE": [0.3, 0.3, 0.3]}}, "backward": {"rev-vdW-DF2_zero_point_change_to_the_top_eV": 0.0, "rev-vdW-DF2_prefactor_over_the_top_at_300_°C_per_s": "2.1e+12", "log10_rate_constant_per_s": {"rev-vdW-DF2": [12.5, 12.5, 12.5], "r²SCAN+rVV10": [12.3, 12.3, 12.3], "optB88-vdW": [12.6, 12.5, 12.5], "RPBE": [11.9, 12.0, 12.0], "range": [0.7, 0.5, 0.5], "range_without_RPBE": [0.3, 0.2, 0.2]}}, "from_the_gas": {"about": "Of an ideal gas that is trapped at every collision, and then either leaves or takes this step, on 15 sites a nm².", "collisions_per_site_and_s_at_10_Pa": [8200.0, 7500.0, 6900.0], "log10_chance_per_collision": {"rev-vdW-DF2": [0.0, 0.0, 0.0], "r²SCAN+rVV10": [0.0, 0.0, 0.0], "optB88-vdW": [0.0, 0.0, 0.0], "RPBE": [0.0, 0.0, 0.0], "range": [0.0, 0.0, 0.0], "range_without_RPBE": [0.0, 0.0, 0.0]}}}, "in_rev-vdW-DF2": {"apart": {"Al(CH3)ClF*": "Al to 4 Al and 1 Ti; Cl to 1 Al; F to 1 Al", "Al(CH3)F*": "Al to 4 Al and 1 Ti; F to 1 Al", "Cl*": "Cl to 2 Al"}, "along_the_path": {"before": {"eV_against_the_top_on_the_structures_mesh": -0.22, "parting_Al1–Cl6_Å": 2.4, "bonded": "Al to 4 Al and 1 Ti; Cl to 1 Al; F to 1 Al"}, "top": {"eV_against_the_top_on_the_structures_mesh": 0.0, "parting_Al1–Cl6_Å": 3.14, "bonded": "Al to 4 Al and 1 Ti; Cl to 2 Al; F to 1 Al"}, "after": {"eV_against_the_top_on_the_structures_mesh": -0.03, "parting_Al1–Cl6_Å": 3.54, "bonded": "Al to 4 Al and 1 Ti; Cl to 2 Al; F to 1 Al"}}, "at_the_top": {"bonds_to_the_slab_Å": {"Al1–Ti(s)": [2.71], "Al1–Al(s)": [2.81, 2.89, 2.96, 3.08], "Cl6–Al(s)": [2.31, 2.78], "F7–Al(s)": [1.88]}, "own_bonds_Å": {"Al1–C2": 1.96, "C2–H3": 1.1, "C2–H4": 1.1, "C2–H5": 1.1, "Al1–F7": 1.87}, "bader_charge_e": -1.28, "bader_charges_e": {"Al1": 1.24, "C2": -0.72, "H3": -0.01, "H4": 0.01, "H5": 0.01, "Cl6": -0.84, "F7": -0.97}, "work_function_eV": {"clean": 4.3, "with_it": 4.55}, "d_band_centre_of_the_bonded_atoms_when_clean_eV": 1.23, "largest_move_of_a_slab_atom_Å": 0.13, "wavenumbers_cm-1": "68i 46 63 90 95 117 144 185 198 234 332 431 622 632 655 1173 1393 1397 2927 3002 3011", "structure_Å": "Al1 0.00 0.00 1.43; C2 -0.90 -0.44 3.11; H3 -2.00 -0.46 2.98; H4 -0.60 -1.42 3.50; H5 -0.67 0.31 3.89; Cl6 2.29 -2.02 2.14; F7 1.22 1.36 1.85; Ti(s) -0.06 -0.13 -1.28; Al(s) -1.43 -2.30 -0.04; Al(s) 1.39 2.05 0.11; Al(s) 1.31 -2.27 0.06; Al(s) -1.43 2.02 -0.07; Al(s) 4.05 -2.27 0.01"}}, "notes": ["No barrier was sought between the gas and its adsorbed state."], "run_times": ["a search for a fragment's poses with the learned potential PET-MAD (91 atoms): 459 s on 16 vCPUs (AMD EPYC).", "a search for a step's saddles with the learned potential PET-MAD (91 atoms): 869 s on 16 vCPUs (AMD EPYC).", "rev-vdW-DF2 search for a saddle and its ends in our DFT code, with the learned potential PET-MAD choosing the steps (91 atoms): 469 s on 16 vCPUs (Intel Xeon).", "rev-vdW-DF2 relaxation of a slab in our DFT code (84 atoms): 22 s on 16 vCPUs (AMD EPYC).", "rev-vdW-DF2 single point on a slab in our DFT code, with a search for lower electronic states, 3 runs (84 to 91 atoms): 16 to 539 s each on 16 vCPUs (AMD EPYC, Intel Xeon).", "r²SCAN+rVV10 single point on a slab in our DFT code, with a search for lower electronic states, 2 runs (84 to 91 atoms): 87 to 108 s each on 16 vCPUs (AMD EPYC).", "optB88-vdW single point on a slab in our DFT code, with a search for lower electronic states, 2 runs (84 to 91 atoms): 23 to 212 s each on 16 vCPUs (AMD EPYC, Intel Xeon).", "RPBE single point on a slab in our DFT code, with a search for lower electronic states, 2 runs (84 to 91 atoms): 21 to 38 s each on 16 vCPUs (AMD EPYC).", "searches for saddles and their ends with a learned potential, and not DFT (91 atoms): 7 s on one shared H100.", "rev-vdW-DF2 force constants of an adsorbate by finite differences in our DFT code, 2 runs (91 atoms): 203 to 404 s each on 16 vCPUs (AMD EPYC, Intel Xeon)."]}